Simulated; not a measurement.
{"step": "NH2* → NH* + H*", "face": "θ-CuAl₂(001)", "about": "Part of a network of reactions for the thermal atomic layer deposition of CuAl2 on itself. The slab was cut from the crystal at rev-vdW-DF2's lattice (a = 6.044, c = 4.870 Å), and is 7.1 Å thick, with its lowest 55% of atoms held and Al outermost. In rev-vdW-DF2 it had the lowest surface energy of 29 endings of 9 low-index faces that aren't polar, each in its smallest cell, at chemical potentials midway between those of the film's equilibria with its two neighbouring solids. In rev-vdW-DF2's tests of this slab with Cl, CO and an adatom, a finer k-mesh than the energies' moved an energy of adsorption by up to 0.07 eV (5.8%), a wider cell (where the site was the same) by 0.02 eV (1.8%), and more held layers by 0.10 eV (8.0%), where the percentages are of those energies' mean size. The film is taken to be this form of the crystal, though it may grow in another, or be amorphous.", "method": "Plane-wave PAW DFT in our DFT code. rev-vdW-DF2 made the structures and vibrations, from starts that learned potentials proposed, and r²SCAN+rVV10, optB88-vdW and RPBE are single points on those structures. optB88-vdW is close kin to rev-vdW-DF2, so their agreement shows little, and RPBE has no dispersion, so it binds large fragments too weakly. A star marks what is adsorbed. Each fragment is alone in its cell on a clean face, where a film that grows is crowded and rough. Energies are electronic, with no zero-point energy unless they say so. The slab is Al64Cu24, with its lowest 48 atoms held, in a cell of 1.46 nm² by 22.5 Å, with a dipole correction. Its k-mesh is 3×3 for structures and 3×3 for energies, which are extrapolated from a Gaussian smearing of 0.2 eV. Each energy had a search for lower electronic states. rev-vdW-DF2's also tested for a magnet, and the other methods have spin only where it found one. Wavenumbers are with the slab held still, so by the reduced mass the stretch of a bond to one of its atoms is too low, by up to about half where that atom is much the lighter. Reactants and products are each at their lowest found, and apart, from runs that aren't among those timed here. Atoms count as bonded within 1.22 times the sum of their covalent radii plus 0.1 Å, and hollows of different stacking aren't told apart.", "search": "The learned potential PET-MAD began 18 scans and 40 guesses with the bonds half made, and refined the lowest, which it also tried at 24 other places. Another learned potential climbed from 32 copies of the lowest tops. DFT tried 3 of the lowest paths, and a lower one may exist. Moves between sites and conformers are taken to be faster than the step. One calculator jumped between all these structures, which is the likely cause of any warning on its trajectory's energy.", "known_errors": ["Against 15 barriers of small molecules on Ru, Rh, Ir and NiAl, derived from measurements (three are those of functionals that match molecular beams, one of them RPBE), the mean absolute error was 0.41 eV (46% of the mean size) in rev-vdW-DF2, 0.50 (55%) in r²SCAN+rVV10, 0.35 (39%) in optB88-vdW and 0.16 (18%) in RPBE. On average rev-vdW-DF2 put the 7 from the gas 0.56 eV (77%) too low, the 5 splittings on the surface 0.29 eV (31%) too low and the 3 recombinations 0.28 eV (22%) too high. In rev-vdW-DF2, 29 differences between them of over 0.2 eV (0.87 on average) were 58% off, and 86% had the right sign. So rev-vdW-DF2 missed our pass mark (0.2 eV and 25%, with differences under 50% off and 85% right in sign). RPBE met it. Trends between faces are barely tested. No measured case had a halogen, a precursor or a large ligand, or was on Mo or a silicide.", "A random 162 steps were searched again on PET-MAD alone, about three times as hard and from another seed. In rev-vdW-DF2 its top was over 0.1 eV lower (about 14% of a typical barrier) in 24, and that much higher in 11. Only 10 of the lower ones were converged saddles that lead to the products, and those were at most 0.5 eV lower.", "As a test of the program alone, VASP made r²SCAN+rVV10 single points on the same structures for 1099 steps of smaller fragments without spin. Its barriers differed from our DFT code's by a mean 0.004 eV (0.6% of their mean size), and by at most 0.03."], "outcome": "The top is a saddle that was converged on DFT's forces, with a negative curvature along its mode. DFT relaxations from its two sides gave the structures before and after it. Those could stop at 0.05 eV/Å, so either may be a shelf and no true minimum.", "top_above_the_reactants_eV": {"rev-vdW-DF2": 1.21, "r²SCAN+rVV10": 1.42, "optB88-vdW": 1.17, "RPBE": 1.27, "range": "0.25 eV, 20% of their mean size (0.25 eV without RPBE)"}, "reaction_energy_eV": {"rev-vdW-DF2": -0.17, "r²SCAN+rVV10": 0.0, "optB88-vdW": -0.3, "RPBE": -0.14, "range": "0.30 eV, 197% of their mean size (0.30 eV without RPBE)", "signs": "too near zero to tell"}, "rates": {"about": "By transition-state theory, at kT/h over the highest in free energy of the top and the two sides, with no tunnelling, diffusion or count of equivalent paths. Where two fragments meet, a constant is per site, and is to be multiplied by both coverages. The adsorbate's atoms vibrate harmonically on a rigid slab, with imaginary modes and those under 50 cm⁻¹ raised to that, which understates the entropy of what is loosely bound.", "°C": [200, 300, 400], "forward": {"rev-vdW-DF2_zero_point_change_to_the_top_eV": -0.23, "rev-vdW-DF2_prefactor_over_the_top_at_300_°C_per_s": "9.0e+12", "log10_rate_constant_per_s": {"rev-vdW-DF2": [2.4, 4.3, 5.7], "r²SCAN+rVV10": [0.2, 2.5, 4.1], "optB88-vdW": [2.8, 4.6, 6.0], "RPBE": [1.7, 3.8, 5.2], "range": [2.6, 2.1, 1.9], "range_without_RPBE": [2.6, 2.1, 1.9]}}, "backward": {"rev-vdW-DF2_zero_point_change_to_the_top_eV": -0.07, "rev-vdW-DF2_prefactor_over_the_top_at_300_°C_per_s": "8.8e+12", "log10_rate_constant_per_s": {"rev-vdW-DF2": [-1.1, 1.4, 3.1], "r²SCAN+rVV10": [-1.5, 1.0, 2.8], "optB88-vdW": [-2.1, 0.6, 2.5], "RPBE": [-1.4, 1.1, 2.9], "range": [1.0, 0.8, 0.6], "range_without_RPBE": [1.0, 0.8, 0.6]}}}, "in_rev-vdW-DF2": {"apart": {"NH2*": "N to 2 Al", "H*": "H to 1 Al", "NH*": "N to 3 Al"}, "along_the_path": {"before": {"eV_against_the_top_on_the_structures_mesh": -1.2, "parting_N1–H3_Å": 1.03, "bonded": "N to 2 Al"}, "top": {"eV_against_the_top_on_the_structures_mesh": 0.0, "parting_N1–H3_Å": 1.56, "bonded": "N to 2 Al; H to 1 Al"}, "after": {"eV_against_the_top_on_the_structures_mesh": -1.43, "parting_N1–H3_Å": 2.97, "bonded": "N to 3 Al; H to 1 Al"}}, "at_the_top": {"bonds_to_the_slab_Å": {"N1–Al(s)": [1.89, 1.89], "H3–Al(s)": [1.79]}, "own_bonds_Å": {"N1–H2": 1.02}, "bader_charge_e": -1.68, "bader_charges_e": {"N1": -1.72, "H2": 0.37, "H3": -0.33}, "work_function_eV": {"clean": 4.06, "with_it": 3.95}, "largest_move_of_a_slab_atom_Å": 0.24, "wavenumbers_cm-1": "1279i 253 478 493 502 613 790 1056 3408", "structure_Å": "N1 0.00 0.00 1.21; H2 0.26 -0.27 2.17; H3 -1.10 1.10 1.36; Al(s) -0.99 -1.09 0.04; Al(s) 1.09 1.00 0.04; Al(s) -2.09 2.09 0.23"}}, "run_times": ["a search for a fragment's poses with the learned potential PET-MAD (91 atoms): 140 s on 16 vCPUs (AMD EPYC).", "a search for a step's saddles with the learned potential PET-MAD (91 atoms): 1,302 s on 16 vCPUs (AMD EPYC).", "rev-vdW-DF2 search for a saddle and its ends in our DFT code, with the learned potential PET-MAD choosing the steps (91 atoms): 1,558 s on 16 vCPUs (AMD EPYC).", "rev-vdW-DF2 relaxation of a slab in our DFT code (88 atoms): 45 s on 16 vCPUs (AMD EPYC).", "rev-vdW-DF2 single point on a slab in our DFT code, with a search for lower electronic states, 3 runs (88 to 91 atoms): 23 to 298 s each on 16 vCPUs (AMD EPYC).", "r²SCAN+rVV10 single point on a slab in our DFT code, with a search for lower electronic states, 2 runs (88 to 91 atoms): 96 to 221 s each on 16 vCPUs (AMD EPYC).", "optB88-vdW single point on a slab in our DFT code, with a search for lower electronic states, 2 runs (88 to 91 atoms): 29 to 63 s each on 16 vCPUs (AMD EPYC).", "RPBE single point on a slab in our DFT code, with a search for lower electronic states, 2 runs (88 to 91 atoms): 28 to 41 s each on 16 vCPUs (AMD EPYC).", "searches for saddles and their ends with a learned potential, and not DFT (91 atoms): 20 s on one shared H100.", "rev-vdW-DF2 force constants of an adsorbate by finite differences in our DFT code (91 atoms): 566 s on 16 vCPUs (AMD EPYC)."]}